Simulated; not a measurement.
{"formula": "Sr2Au5Zn5", "space_group": "Pmmm", "property": "Mössbauer parameters", "of": {"nucleus": "197Au"}, "method": {"name": "r²SCAN", "program": "dft", "known_error": "Those of linear gold(I) were 11 to 38% too small, and those of square-planar gold(III) up to 1.9 mm/s off, most of all where the measured one is near zero."}, "notes": ["Spin–orbit coupling is left out, which can move the gradients at and beside Au. In our tests it moved some heavy elements' by next to nothing, and Bi's in Bi₂Se₃ by over half.", "The line was fitted to shifts from −1.47 to +2.45 mm/s, so one outside that range may be further off."], "structure": {"cell": {"a": 4.36, "b": 5.491, "c": 9.885}, "sites": [["Sr", "1a", 0, 0, 0], ["Sr", "1g", 0, 0.5, 0.5], ["Au", "1d", 0.5, 0, 0.5], ["Au", "2q", 0, 0, 0.3169], ["Au", "2r", 0, 0.5, 0.1671], ["Zn", "1f", 0.5, 0.5, 0], ["Zn", "4v", 0.5, 0.2501, 0.2481]], "relaxed_in": "r²SCAN", "starting_structure": "a calculated one from the Alexandria database"}, "values": {"sites": {"Au1": {"isomer_shift_mm_per_s": null, "quadrupole_splitting_mm_per_s": 2.69, "Vzz_1e21_V_per_m2": 25.3, "asymmetry": 0.02, "Vzz_axis": "along b"}, "Au2": {"isomer_shift_mm_per_s": null, "quadrupole_splitting_mm_per_s": -1.5, "Vzz_1e21_V_per_m2": -13.4, "asymmetry": 0.6, "Vzz_axis": "along a"}, "Au3": {"isomer_shift_mm_per_s": null, "quadrupole_splitting_mm_per_s": -1.09, "Vzz_1e21_V_per_m2": -9.99, "asymmetry": 0.39, "Vzz_axis": "along a"}}}, "ground_state": {"method": "r²SCAN", "program": "dft", "energy_above_hull_meV_per_atom": 39, "magnetic_order": "none"}, "notes_on_the_results": {"notes": ["The parameters are for atoms at rest. Velocities are for the γ ray of 77.3 keV. The splitting has the sign of eQVzz, for the ground level's tabulated quadrupole moment Q of +547 mb (Stone, IAEA, INDC(NDS)-0833, 2021). A site's number counts its element's sites in the structure's order.", "At Au1 the isomer shift comes out as +2.69 mm/s.", "At Au2 the isomer shift comes out as +3.29 mm/s.", "At Au3 the isomer shift comes out as +3.64 mm/s.", "By Löwdin's projections in the DFT code, Au1's d orbitals hold 9.75 electrons, and dxy + dx²−y² − (dxz + dyz)/2 − dz² is −0.01, with z along the axis of Vzz; Au2's d orbitals hold 9.73 electrons, and dxy + dx²−y² − (dxz + dyz)/2 − dz² is +0.03, with z along the axis of Vzz; Au3's d orbitals hold 9.74 electrons, and dxy + dx²−y² − (dxz + dyz)/2 − dz² is +0.02, with z along the axis of Vzz. These counts move charge from anions to cations, so they compare only between sites with like neighbours, and to about 0.03 electron. A positive imbalance makes Vzz more positive, but uneven p orbitals, which aren't counted, often outweigh it.", "The isomer shift is against a source in Pt, from the density at the nucleus by a straight line that is fitted to the measured shifts of 12 sites. It misses those by nearly a fifth of their range, so the shift isn't given as a value."]}, "run_times": {"this_property": ["r²SCAN single point with electric field gradients (12 atoms, 792 k-points): 37 s on 4 vCPUs (Intel Xeon).", "r²SCAN single point with electric field gradients on a coarser k-mesh as a check (12 atoms, 378 k-points): 45 s on 4 vCPUs (Intel Xeon).", "r²SCAN single point (12 atoms, 378 k-points): 18 s on 16 vCPUs (AMD EPYC).", "Together these used 10 vCPU-minutes."]}}